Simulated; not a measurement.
{"formula": "Ba2LaCo2TaO8", "space_group": "P4/mmm", "property": "surface energy and band edges", "of": {"face": "(1 0 1)", "termination": "half a plane of O, with CoO at 0.54 Å beneath it as cut"}, "method": {"name": "r²SCAN on a slab", "program": "dft"}, "notes": ["The cut leaves half of one plane on each side, and a face that ends in a whole plane can have very different values.", "The cut breaks 20.0 Ba–O (2.86 to 3.05 Å), 4.0 Co–O (2.02 Å), 4.0 La–O (2.54 Å) and 2.0 Ta–O (2.01 Å) bonds per nm², for the two new faces together.", "The slab is bare and stoichiometric. A learned potential (PET-OMat) chose its cut and starting positions, from which r²SCAN relaxed it.", "The values leave out spin–orbit coupling.", "The remaining notes are on the crystal's structure and ground state.", "r²SCAN can choose the wrong magnetic order, or give one to a crystal that really has none.", "r²SCAN puts the magnetic metals Cr, Fe and Co too low in energy beside many of their compounds, so this crystal's energy above the hull may be too high."], "caution": "Some of these results are doubtful; see the notes after them.", "values": {"surface_energy_J_per_m2": null, "ionisation_energy_eV": null, "electron_affinity_eV": null}, "structure": {"cell": {"a": 4.017, "c": 11.796}, "sites": [["Ba", "2g", 0, 0, 0.3057], ["La", "1a", 0, 0, 0], ["Co", "2h", 0.5, 0.5, 0.1531], ["Ta", "1d", 0.5, 0.5, 0.5], ["O", "2e", 0, 0.5, 0.5], ["O", "2h", 0.5, 0.5, 0.3343], ["O", "4i", 0, 0.5, 0.1322]], "relaxed_in": "r²SCAN", "starting_structure": "a calculated one from the Open Quantum Materials Database", "slab": {"atoms": 84, "thickness_A": 11.4, "surface_cell": {"a": 8.03, "b": 13.09, "gamma": 72.1}}}, "ground_state": {"method": "r²SCAN", "program": "dft", "energy_above_hull_meV_per_atom": 28, "magnetic_order": "antiferromagnetic"}, "notes_on_the_results": {"notes": ["The slab, or the cell that it's set against, may not have kept the crystal's state of spins and orbitals. So its figures are unreliable, and none is given as a value.", "In r²SCAN+U (U = 2.3 eV on Co) the crystal has a gap of 0.79 eV. Here it's relaxed and cut without the U, since our slabs can't be started from the orbitals that it fills with one. The slab's d or f electrons may still have settled in other orbitals than the crystal's, which isn't checked directly.", "The remaining notes are on the crystal's structure and ground state.", "Without a U, the gap in r²SCAN of a compound with moments on an open d shell can be several times too narrow.", "The ground state's values with spin–orbit coupling are from two runs, with it and without it. The run with it is a repeat by direct minimisation, since a first one ended in another state. The run without it has the ground state's energy to within 3 meV per atom, and no repeat with it ended clearly lower, though a few starts can't rule out a lower state."], "on_the_method": {"known_error": "None applies, since it gives no value."}}, "run_times": {"this_property": ["The learned potential PET-OMat, first guess at the structure, which DFT may not use (28 atoms): 15 s on 4 vCPUs (AMD EPYC).", "The learned potential PET-OMat, screening and relaxations of candidate slabs, 5 runs: from 62 s (at most 96 atoms, 1 face) to 8.5 min (at most 200 atoms, 7 faces) on 16 vCPUs (AMD EPYC), summing to 15 min.", "r²SCAN relaxation in a fixed cell, with its SCF unconverged, 2 runs (112 atoms, 9 k-points, spin-polarised, cell with vacuum): 47 to 75 min each on 16 vCPUs (AMD EPYC).", "r²SCAN relaxation in a fixed cell, with its SCF unconverged (112 atoms, 9 k-points, spin-polarised, cell with vacuum): 2.1 h on 32 vCPUs (Intel Xeon).", "r²SCAN single point, 8 runs (spin-polarised): from 47 s (28 atoms, 75 k-points) to 27 min (56 atoms, 25 k-points, cell with vacuum) on 16 vCPUs, summing to 45 min.", "r²SCAN single point, 4 runs (spin-polarised, cell with vacuum): from 45 min (84 atoms, 16 k-points) to 3.7 h (140 atoms, 12 k-points) on 32 vCPUs, summing to 7.8 h.", "r²SCAN single point (28 atoms, 9 k-points, spin-polarised, cell with vacuum): 36 s on 4 vCPUs (AMD EPYC).", "r²SCAN single point, with its SCF unconverged, 3 runs (spin-polarised, cell with vacuum): from 24 min (56 atoms, 100 k-points) to 2.8 h (140 atoms, 12 k-points) on 16 vCPUs, summing to 4.0 h.", "r²SCAN single point, with its SCF unconverged (140 atoms, 35 k-points, spin-polarised, cell with vacuum): 75 min on 32 vCPUs (AMD EPYC).", "r²SCAN single point, out of memory (140 atoms, 35 k-points, spin-polarised, cell with vacuum): 5 s on 32 vCPUs (Intel Xeon).", "r²SCAN relaxation in a fixed cell, 3 runs (spin-polarised, cell with vacuum): from 2.3 min (28 atoms, 16 k-points, 8 steps) to 80 min (84 atoms, 9 k-points, 11 steps) on 16 vCPUs (AMD EPYC), summing to 88 min.", "r²SCAN single point with band energies, 2 runs (spin-polarised): 19 s (28 atoms, 75 k-points, bands at 1 k-point) and 2.7 min (56 atoms, 25 k-points, bands at 28 k-points, cell with vacuum) on 16 vCPUs (AMD EPYC).", "r²SCAN single point with band energies (28 atoms, 18 k-points, bands at 1 k-point, spin-polarised): 38 s on 4 vCPUs (AMD EPYC).", "HSE06 single point with band energies (28 atoms, 18 k-points, bands at 3 k-points, spin-polarised): 5.1 min on 16 vCPUs (AMD EPYC).", "HSE06 single point (28 atoms, 9 k-points, spin-polarised, cell with vacuum): 2.4 h on 16 vCPUs (AMD EPYC).", "Together these used 533 vCPU-hours.", "These runs were for 5 cuts of its faces together."]}}